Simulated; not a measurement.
{"formula": "Ba2Zn3Si", "space_group": "Fmmm", "property": "optical response and colour of a metal", "method": {"name": "r²SCAN", "program": "dft", "known_error": "In our tests on 21 metals, its reflectance near 633 nm missed the measured one by 4 percentage points in the median, but by 19 to 28 in copper, TiN and AuAl₂, and in an earlier test by 38 in VN."}, "notes": ["The spectrum is that of independent particles, without local fields or spin–orbit coupling. The free electrons' damping isn't calculated, but taken as 0.1 eV. The transitions between bands are smeared by 0.1 eV, and their lifetimes, which would smooth peaks and dips, are left out.", "A reflectance is a flat surface's at normal incidence, and the colour is that of its mirror reflection in daylight. They and ε are means over polarisations. The film is free-standing and has that mean ε, and the sunlight is AM1.5G. The sphere is far smaller than the wavelength, and a value for a range is a mean over photon energy. The dip is the lowest clear local minimum from 390 to 750 nm, and its place is only rough.", "The lowest plasmon is taken as the first energy at which ε₁ rises through zero with an ε₂ under 2, or under 5 if that zero is sharp. The strongest peak of energy loss can lie far higher. Over 8 eV ε₁ often grazes zero, so the plasmon can be many eV wide, and another zero could have counted. Its energy hasn't been tested against measurement."], "structure": {"cell": {"a": 9.037, "b": 9.532, "c": 15.432}, "sites": [["Ba", "8f", 0.25, 0.25, 0.25], ["Ba", "8h", 0, 0.229, 0], ["Zn", "8i", 0, 0, 0.1742], ["Zn", "16n", 0.2364, 0, 0.4154], ["Si", "8i", 0, 0, 0.3354]], "relaxed_in": "r²SCAN", "starting_structure": "a calculated one from the Alexandria database"}, "values": {"unscreened_plasma_energy_of_free_electrons_eV": 2.41, "least_unscreened_plasma_energy_over_polarisations_eV": 1.79, "polarisation_of_plasmon_and_onset": "along a", "lowest_plasmon_eV": 9.89, "interband_onset_eV": null, "reflectance_percent": {"450 nm": 37, "550 nm": 51, "633 nm": 54, "650 nm": 54}, "permittivity_at_633_nm": {"ε1": -4.9, "ε2": 12}, "dip_in_reflectance": {"wavelength_nm": 480, "reflectance_percent": 36}, "interband_ε2": {"0.5 eV": 54, "0.75 eV": 54, "1 eV": 29, "1.25 eV": 25, "1.5 eV": 18, "2 eV": 11, "3 eV": 7.6, "5 eV": 5.8}, "plasmonic_quality_−ε1/ε2_at_633_nm": 0.42, "colour_CIELAB": {"L*": 75, "a*": 3, "b*": 14, "C*": 14}, "sunlight_absorbed_by_an_opaque_piece_percent": 47, "daylight_through_a_10_nm_film_percent": 46, "width_of_hyperbolic_range_eV": 0.0, "absorption_of_a_small_sphere_in_water_um2_per_um3": {"400 to 700 nm": 25, "700 to 1350 nm": 7.2}, "mean_interband_ε2_from_800_to_2500_nm": 36}, "ground_state": {"method": "r²SCAN", "program": "dft", "energy_above_hull_meV_per_atom": 43, "magnetic_order": "none"}, "notes_on_the_results": {"notes": ["The free electrons' plasma energy is 2.41 eV (2.7 along a, 1.8 along b and 2.6 along c). The plasmon is given for light polarised along a, where the crystal conducts best. That polarisation's ε₁ first rises through zero at 0.30 eV, but with an ε₂ of 80 that is too damped to count as a plasmon. The lowest zero that is sharp, or has little loss, is the plasmon at 9.89 eV.", "Up to 8 eV, the mean ε₂ of the transitions between bands has a local peak of 66 at 0.6 eV. For light polarised along a, the ε₂ of the transitions between bands is already over 1 at 0.3 eV, the lowest energy that is looked at, so no onset is given. A clear window, in which it stays under 1 just above the plasmon, is looked for only where the plasmon lies under 5 eV.", "At 633 nm, by axis, ε is −7.7 + 13i along a, 2.7 + 9.1i along b and −9.7 + 13i along c. Depending on the polarisation, it reflects 61% along a, 36% along b and 65% along c, a contrast of 29 points.", "Between 0.5 and 5 eV, a small sphere of it in water absorbs with its most prominent peak at 2.39 eV, where its cross-section for each volume is 35 μm² per μm³ and ε is −3.4 + 5.2i for the polarisation that absorbs most. By 5 eV that cross-section has risen further, to 87. The sphere's plasmon needs ε₁ near −3.5 and a small ε₂.", "From 1.04 eV to 5.33 eV, ε₁ is negative for one polarisation and positive for another, and that is the widest of several such stretches. But to count as hyperbolic it has to be larger in size than ε₂ in both, and no such range is 0.05 eV wide. Within that stretch it comes nearest at 3.32 eV, where ε is −1.8 + 7.7i along a, 5.1 + 4.8i along b and −3.4 + 8.1i along c."]}, "run_times": {"this_property": ["r²SCAN single point with independent-particle optics (12 atoms, 192 k-points, 48-point k-mesh for the optics, 172 bands, k·p interpolation between the k-points): 2.2 min on 4 vCPUs (AMD EPYC)."]}}